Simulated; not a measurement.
{"formula": "Rb3Re2NCl10", "space_group": "I4/mmm", "property": "altermagnetism and spin splitting", "method": {"name": "r²SCAN+rVV10", "program": "dft", "known_error": "Its classing of a given order agreed with a second analysis for all 137 antiferromagnets in our tests, so it is as sure as the calculated order and structure."}, "notes": ["In the calculated order, spins are parallel out to 3.59 Å, and opposed in all of the Re–Re pairs at 7.08 Å and in half at 7.13 Å. The real crystal's pattern can be another.", "The values leave out spin–orbit coupling.", "The remaining notes are on the crystal's structure and ground state.", "Without a U, the gap in r²SCAN+rVV10 of a compound with moments on an open d shell can be several times too narrow.", "With spin–orbit coupling a gap in r²SCAN+rVV10 is usually too narrow, so it needn't be nearer the real one than the gap without.", "The magnetic orders were compared without spin–orbit coupling, which is strong on Re, and can change which is lowest.", "r²SCAN+rVV10 can choose the wrong magnetic order, or give one to a crystal that really has none."], "caution": "The crystal's structure or ground state is in some doubt; see the notes after the results.", "values": {"is_altermagnet": false, "largest_spin_moment_within_a_sphere_μB": 0.79}, "structure": {"cell": {"a": 7.084, "c": 17.338}, "sites": [["Rb", "2a", 0, 0, 0], ["Rb", "4d", 0, 0.5, 0.25], ["Re", "4e", 0, 0, 0.3964], ["N", "2b", 0, 0, 0.5], ["Cl", "4e", 0, 0, 0.2545], ["Cl", "16m", 0.2345, 0.2345, 0.3877]], "relaxed_in": "r²SCAN+rVV10", "starting_structure": "a calculated one, made by putting other elements into a structure from the Materials Project or the Crystallography Open Database and relaxing it with the learned potential PET-OMat"}, "ground_state": {"method": "r²SCAN+rVV10", "program": "dft", "energy_above_hull_meV_per_atom": 10, "magnetic_order": "antiferromagnetic"}, "notes_on_the_results": {"notes": ["It isn't an altermagnet, since a translation takes one spin's atoms to the other's, which makes the two spins' bands the same at every k-point. None of the orders that were searched is one.", "The remaining notes are on the crystal's structure and ground state.", "The ground state's band edges weren't searched for again with spin–orbit coupling, so its gap with that may be too wide."]}}